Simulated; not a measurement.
{"material": "amorphous SiO₂/largely crystalline HfO₂ with an oxide layer of 50% Lu and 50% Sr", "family": "dipole layers between amorphous silica and largely crystalline hafnia", "design": {"dopant": "Sr", "codopant": "Lu", "share": 50}, "added_cations_1e14_per_cm2": {"Lu": 3.63, "Sr": 3.63}, "method": "Learned potentials made this structure. NEP89 quenched the two films, and PET-MAD relaxed them, and then, with every mass set to 25 u, melted the middle of the stack at 5000 K, held it at 3200 K for 4.5 ps, cooled it to 1400 K in 9 ps and then to 100 K, and relaxed it. r²SCAN at 500 eV (PAW, Γ point, dipole correction) then relaxed it for up to 12 steps, towards 0.12 eV/Å. Atoms tagged 0 stayed where the potentials put them, and those tagged 2 moved as one body. The undoped stacks' and crystalline oxides' values were calculated beforehand in the DFT code, with the same PAW files. A threshold shift is the vacuum step of a blank, which is the same stack with a layer of HfO₂, less this stack's.", "check_against_measurements": "This method missed its check: for six elements, differences between mean shifts were 0.32 V off, where 0.25 was allowed and predicting no change gives 0.44. That supports a large change's direction, and not its size. The other quantities are unchecked. No measured shift was compared for Lu. Measured with Sr alone, in other stacks: the most negative of five caps of unknown dose (Kirsch et al., Applied Physics Letters, 2008), whose shifts were 0.25 to 0.6 V in size (Sivasubramani et al., VLSI Symposium 2007).", "limits": "There is no silicon channel, gate metal or fixed charge, and the layer was put at the interface by hand. The potentials have no explicit long-range electrostatics. PET-MAD's energies favour large dipoles more than r²SCAN's do, so it probably exaggerates differences between layers. The slab's free faces can set its gap. The melt's height is fixed by an assumed volume for each oxide, which the added thickness mostly repeats.", "note": "This is one small glass. Its step scatters from glass to glass by 0.6 to 1.2 V, depending on the layer, so only the mean of many is a prediction. A state's shares are as the DFT code divides it among the atoms, and another division would give other shares.", "zero_of_the_shifts": "The blank only adds HfO₂ to HfO₂, which should shift nothing, yet its vacuum step lies 0.26 ± 0.05 V from that of the stack with no layer, for an unknown cause. So the zero of these shifts is unsure by about that much, and those from the blank were mostly more negative than the measured ones.", "threshold_shift_of_all_cells_V": {"mean": -0.801, "standard_error": 0.08, "cells": 128, "mean_from_the_stack_with_no_layer": -0.537}, "r2SCAN": {"vacuum_step_hafnia_less_silica_eV": -1.707, "slab_gap_eV": 3.909, "highest_filled_state_shares": {"O": 0.95, "Si": 0.04, "Hf": 0.0, "Sr": 0.01, "Lu": 0.0}, "lowest_empty_state_shares": {"O": 0.4, "Si": 0.0, "Hf": 0.6, "Sr": 0.0, "Lu": 0.0}, "threshold_shift_V": 0.027, "largest_force_left_eV_per_angstrom": 0.104, "dopants": {"Lu": {"effective_coordination_number": 5.02, "oxygen_bond_angstrom": 2.173, "share_of_its_oxygens_on_Si": 0.47, "share_of_its_oxygens_on_Hf": 0.65}, "Sr": {"effective_coordination_number": 4.48, "oxygen_bond_angstrom": 2.499, "share_of_its_oxygens_on_Si": 0.72, "share_of_its_oxygens_on_Hf": 0.28}}, "Si_O_Si_bridges": 40, "oxygens_on_one_Si": 16, "O_O_bonds": 0}, "structure_from_the_learned_potentials": {"cell_angstrom": [10.5, 10.5, 29.0], "elements": "O O Si O O Si O Si Si O O O Si O O O O O O O O O O Si O O O O O Si Si O Si Si O O O O Si O O O O Si Si O Si Si Si O O Si Si O Si O O O Si O O O Si O Si O O Si O O O Si O O Hf O O O Hf O Hf O O O O O O Hf O O Hf O O O O O Hf O Hf O Hf O Hf O Hf Hf O Hf Hf Hf O Hf O O Hf O O Hf O Hf O Hf O O O O O O O O Hf Hf O Hf O O O O Hf O Hf O O O O Sr Lu O Lu Lu O Sr O O Lu O Sr O Sr O O O", "tags": "101110010000011110111100011001100101111000100010100000101101001000011010121221211211122112111121122211222212222121212122112212211112111222211212111111111111111111", "positions_angstrom": [[6.462, 7.017, 10.879], [4.267, 9.809, 8.686], [2.207, 2.882, 10.279], [1.2, 1.454, 15.456], [3.119, 4.321, 10.618], [1.011, 0.326, 6.639], [6.202, 9.382, 6.765], [7.999, 0.269, 11.969], [4.406, 6.244, 7.107], [1.91, 1.123, 5.537], [3.037, 5.492, 7.498], [6.726, 3.792, 5.078], [10.164, 8.204, 6.526], [1.23, 6.49, 9.824], [9.514, 0.7, 11.785], [9.008, 9.445, 18.716], [8.619, 3.594, 11.416], [7.624, 4.59, 7.496], [2.199, 9.724, 10.451], [7.626, 0.111, 13.554], [2.293, 4.645, 14.467], [3.137, 1.601, 9.745], [8.337, 10.475, 7.756], [10.288, 6.881, 9.067], [7.386, 8.302, 8.804], [1.473, 3.635, 9.038], [7.829, 9.276, 11.253], [5.408, 3.419, 7.359], [9.9, 5.67, 8.061], [0.633, 8.44, 14.964], [5.898, 8.01, 14.283], [10.489, 1.35, 7.344], [3.357, 1.663, 6.064], [2.358, 5.81, 10.863], [8.288, 2.269, 6.424], [1.561, 2.495, 11.649], [1.456, 5.67, 12.202], [5.218, 5.342, 12.573], [7.673, 7.948, 10.338], [9.252, 4.658, 5.574], [2.946, 2.609, 7.345], [0.332, 9.541, 5.913], [3.248, 0.891, 16.846], [2.288, 4.052, 7.673], [7.985, 3.82, 6.106], [8.599, 2.178, 9.06], [7.837, 2.736, 10.377], [4.647, 9.438, 7.145], [2.843, 10.476, 9.241], [0.233, 6.815, 5.891], [1.908, 10.267, 7.863], [6.268, 4.406, 8.349], [8.918, 1.454, 7.662], [4.84, 5.424, 5.742], [1.202, 5.643, 13.826], [10.433, 8.205, 8.14], [6.007, 9.299, 15.288], [6.508, 3.649, 9.778], [7.622, 9.087, 7.419], [9.201, 7.251, 10.269], [4.16, 0.255, 6.292], [5.475, 5.844, 8.316], [1.756, 0.286, 16.423], [4.175, 7.852, 6.898], [10.364, 5.351, 6.529], [8.543, 8.26, 6.366], [1.026, 4.237, 6.672], [5.112, 6.748, 11.787], [3.666, 6.791, 10.999], [4.233, 2.712, 5.148], [7.058, 1.441, 11.184], [5.255, 3.833, 5.763], [8.617, 5.514, 17.344], [6.709, 0.75, 23.862], [6.802, 2.504, 19.694], [6.712, 4.249, 23.872], [1.458, 0.748, 23.863], [5.978, 9.64, 18.218], [2.753, 9.49, 23.494], [10.137, 9.314, 14.01], [6.821, 6.054, 19.862], [9.479, 2.498, 22.103], [9.98, 7.877, 15.966], [5.548, 0.74, 20.3], [2.71, 3.911, 19.409], [9.15, 7.75, 23.915], [6.757, 5.996, 21.91], [4.327, 4.61, 18.435], [3.299, 6.281, 18.777], [6.754, 9.5, 21.905], [1.665, 5.878, 19.731], [0.247, 0.725, 20.239], [0.764, 7.796, 19.985], [5.49, 4.296, 20.188], [6.758, 2.506, 21.908], [5.357, 2.356, 18.246], [9.464, 4.189, 18.538], [1.506, 5.994, 21.91], [2.756, 2.494, 23.496], [6.71, 7.751, 23.864], [7.257, 9.372, 19.845], [8.126, 2.605, 17.991], [8.005, 9.496, 23.489], [4.226, 9.492, 22.103], [0.092, 0.748, 22.389], [8.006, 2.496, 23.493], [1.395, 7.244, 14.191], [8.006, 5.997, 23.495], [2.754, 5.992, 23.498], [0.091, 7.747, 22.389], [3.899, 7.744, 23.92], [4.356, 0.457, 18.65], [3.904, 4.242, 23.922], [8.006, 0.857, 19.815], [5.34, 7.744, 22.392], [0.86, 10.434, 17.784], [4.228, 5.994, 22.11], [9.357, 0.854, 18.215], [1.457, 7.744, 23.865], [0.094, 4.247, 22.393], [0.406, 5.73, 18.255], [1.6, 9.664, 19.67], [9.15, 0.744, 23.914], [9.477, 9.498, 22.097], [8.019, 4.312, 19.916], [3.898, 0.739, 23.916], [1.508, 2.504, 21.909], [5.772, 7.792, 20.309], [0.281, 4.214, 20.305], [3.262, 9.246, 18.729], [5.763, 7.927, 17.128], [5.345, 4.246, 22.397], [7.002, 4.391, 15.079], [1.426, 2.452, 19.836], [2.796, 0.984, 19.816], [4.23, 2.496, 22.109], [1.504, 9.495, 21.906], [9.153, 4.245, 23.916], [5.339, 0.744, 22.39], [4.065, 4.157, 16.551], [8.297, 9.381, 15.092], [1.461, 4.246, 23.871], [5.842, 6.096, 18.054], [9.478, 5.997, 22.106], [0.197, 2.549, 18.223], [6.637, 2.123, 15.938], [2.883, 2.808, 15.402], [4.606, 2.753, 14.218], [8.442, 5.876, 15.26], [5.021, 4.865, 14.678], [7.631, 7.917, 16.76], [4.934, 2.939, 11.815], [8.55, 0.372, 16.377], [8.229, 7.415, 19.773], [9.55, 7.464, 18.065], [7.48, 7.576, 14.103], [10.181, 2.751, 12.939], [5.108, 7.992, 12.883], [0.334, 9.23, 11.597], [5.153, 6.983, 15.353], [1.798, 9.345, 15.641], [10.192, 5.174, 14.204]]}, "structure_after_r2SCAN": {"cell_angstrom": [10.5, 10.5, 29.0], "elements": "O O Si O O Si O Si Si O O O Si O O O O O O O O O O Si O O O O O Si Si O Si Si O O O O Si O O O O Si Si O Si Si Si O O Si Si O Si O O O Si O O O Si O Si O O Si O O O Si O O Hf O O O Hf O Hf O O O O O O Hf O O Hf O O O O O Hf O Hf O Hf O Hf O Hf Hf O Hf Hf Hf O Hf O O Hf O O Hf O Hf O Hf O O O O O O O O Hf Hf O Hf O O O O Hf O Hf O O O O Sr Lu O Lu Lu O Sr O O Lu O Sr O Sr O O O", "tags": "101110010000011110111100011001100101111000100010100000101101001000011010121221211211122112111121122211222212222121212122112212211112111222211212111111111111111111", "positions_angstrom": [[6.509, 6.961, 10.817], [4.267, 9.809, 8.686], [2.228, 2.92, 10.251], [1.252, 1.489, 15.231], [3.154, 4.36, 10.502], [1.011, 0.326, 6.639], [6.202, 9.382, 6.765], [8.039, 0.289, 11.869], [4.406, 6.244, 7.107], [1.91, 1.123, 5.537], [3.037, 5.492, 7.498], [6.726, 3.792, 5.078], [10.164, 8.204, 6.526], [1.261, 6.533, 9.748], [9.548, 0.692, 11.592], [9.133, 9.549, 18.516], [8.651, 3.554, 11.438], [7.624, 4.59, 7.496], [2.265, 9.774, 10.477], [7.747, 0.205, 13.472], [2.422, 4.663, 14.294], [3.146, 1.63, 9.716], [8.337, 10.475, 7.756], [10.288, 6.881, 9.067], [7.386, 8.302, 8.804], [1.44, 3.626, 9.02], [7.815, 9.271, 11.231], [5.408, 3.419, 7.359], [9.9, 5.67, 8.061], [0.768, 8.488, 14.777], [6.001, 8.051, 14.108], [10.489, 1.35, 7.344], [3.357, 1.663, 6.064], [2.41, 5.852, 10.756], [8.288, 2.269, 6.424], [1.645, 2.572, 11.659], [1.513, 5.735, 12.088], [5.19, 5.349, 12.451], [7.686, 7.939, 10.325], [9.252, 4.658, 5.574], [2.946, 2.609, 7.345], [0.332, 9.541, 5.913], [3.329, 0.961, 16.628], [2.288, 4.052, 7.673], [7.985, 3.82, 6.106], [8.599, 2.178, 9.06], [7.854, 2.745, 10.374], [4.647, 9.438, 7.145], [2.859, 10.503, 9.232], [0.233, 6.815, 5.891], [1.908, 10.267, 7.863], [6.268, 4.406, 8.349], [8.918, 1.454, 7.662], [4.84, 5.424, 5.742], [1.301, 5.648, 13.704], [10.433, 8.205, 8.14], [6.094, 9.344, 15.106], [6.53, 3.666, 9.778], [7.622, 9.087, 7.419], [9.214, 7.245, 10.27], [4.16, 0.255, 6.292], [5.475, 5.844, 8.316], [1.848, 0.343, 16.199], [4.175, 7.852, 6.898], [10.364, 5.351, 6.529], [8.543, 8.26, 6.366], [1.026, 4.237, 6.672], [5.127, 6.756, 11.676], [3.712, 6.837, 10.853], [4.233, 2.712, 5.148], [7.056, 1.438, 11.127], [5.255, 3.833, 5.763], [8.73, 5.617, 17.126], [6.82, 0.871, 23.619], [6.918, 2.61, 19.44], [6.823, 4.371, 23.629], [1.568, 0.869, 23.62], [6.104, 9.761, 17.98], [2.864, 9.612, 23.251], [10.266, 9.326, 13.795], [6.942, 6.159, 19.63], [9.59, 2.619, 21.86], [10.086, 8.017, 15.797], [5.659, 0.848, 20.066], [2.834, 4.049, 19.233], [9.261, 7.871, 23.672], [6.868, 6.118, 21.668], [4.428, 4.744, 18.223], [3.397, 6.411, 18.517], [6.864, 9.621, 21.662], [1.777, 5.99, 19.484], [0.356, 0.855, 19.992], [0.87, 7.907, 19.736], [5.602, 4.4, 19.952], [6.869, 2.628, 21.666], [5.488, 2.422, 17.993], [9.58, 4.276, 18.293], [1.616, 6.115, 21.668], [2.866, 2.615, 23.253], [6.82, 7.872, 23.621], [7.373, 9.485, 19.613], [8.258, 2.691, 17.759], [8.116, 9.618, 23.246], [4.336, 9.614, 21.86], [0.202, 0.869, 22.146], [8.117, 2.617, 23.25], [1.515, 7.226, 14.125], [8.117, 6.118, 23.253], [2.865, 6.113, 23.255], [0.202, 7.868, 22.147], [4.01, 7.865, 23.678], [4.471, 0.563, 18.428], [4.014, 4.363, 23.68], [8.118, 0.969, 19.594], [5.45, 7.865, 22.15], [0.964, 10.498, 17.56], [4.339, 6.116, 21.867], [9.487, 0.953, 18.012], [1.568, 7.865, 23.623], [0.205, 4.368, 22.15], [0.539, 5.819, 18.006], [1.718, 9.776, 19.435], [9.261, 0.866, 23.671], [9.588, 9.619, 21.854], [8.13, 4.418, 19.666], [4.009, 0.86, 23.673], [1.619, 2.625, 21.666], [5.873, 7.904, 20.054], [0.375, 4.322, 20.057], [3.376, 9.346, 18.514], [5.868, 8.022, 16.933], [5.456, 4.368, 22.154], [7.115, 4.39, 14.899], [1.548, 2.577, 19.599], [2.908, 1.102, 19.576], [4.341, 2.618, 21.866], [1.615, 9.616, 21.664], [9.264, 4.366, 23.674], [5.45, 0.866, 22.148], [4.115, 4.223, 16.378], [8.449, 9.401, 14.956], [1.572, 4.368, 23.628], [5.958, 6.182, 17.833], [9.589, 6.118, 21.864], [0.35, 2.656, 17.968], [6.748, 2.073, 15.663], [2.977, 2.831, 15.226], [4.727, 2.753, 14.096], [8.511, 5.899, 15.047], [5.127, 4.882, 14.54], [7.743, 8.004, 16.583], [4.912, 2.878, 11.709], [8.7, 0.433, 16.176], [8.337, 7.522, 19.567], [9.677, 7.554, 17.878], [7.583, 7.634, 13.906], [10.236, 2.636, 12.947], [5.153, 8.025, 12.741], [0.316, 9.193, 11.395], [5.302, 7.002, 15.183], [1.937, 9.405, 15.425], [10.297, 5.17, 14.085]]}, "run_times": ["melt and quench of 2 cells with the learned potential PET-MAD, 64 runs (162 atoms): 1,963 to 6,374 s each on 4 vCPUs (AMD EPYC, Intel Xeon).", "r²SCAN relaxation, 128 runs (162 atoms): 132 to 959 s each on 16 vCPUs (AMD EPYC, Intel Xeon).", "HSE06 single point, 4 runs (162 atoms): 443 to 1,154 s each on 16 vCPUs (AMD EPYC, Intel Xeon)."]}